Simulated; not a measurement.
{"formula": "MgAgZn3", "space_group": "P2_1/m", "property": "relaxed structure and formation energy", "method": {"name": "r²SCAN", "program": "dft", "known_error": "On alloys and other crystals with few anions or none in our tests, it missed measured formation enthalpies by 0.05 eV per atom and volumes by 1.5% on average. Its competing phases and elements may have used any of our builds. Put on one zero, their energies agreed within 0.13 meV per atom in nine of ten, but about one magnetic run in fifty ended in another state."}, "notes": ["A learned potential took the relaxation's first steps, and DFT finished it. No distortion of lower symmetry was looked for, except any that an order of spins or orbitals brings, so the crystal may be unstable against one.", "The hull is built from a list of measured and predicted phases of these elements, in the same method. Most of those were relaxed by a learned potential and then loosely by DFT, which in a few left the potential's cell as it was.", "In our tests the cohesive energies of 22 transition metals missed by 0.4 eV per atom on average, and a compound carries its elements' errors in proportion.", "The states at the Fermi level are averaged over about 0.1 eV.", "A label such as Zn1 counts that element's sites, in the structure's order.", "The formation energy is relative to hcp Mg, fcc Ag and hcp Zn.", "Our list of phases has no other structure of this formula, so none was compared."], "values": {"formation_energy_eV_per_atom": -0.068, "energy_above_hull_meV_per_atom": 56, "cohesive_energy_eV_per_atom": 1.87, "band_gap_eV": 0.0, "states_at_fermi_level_per_eV_per_atom": 0.29, "unenhanced_sommerfeld_coefficient_mJ_per_K2_per_mol_of_atoms": 0.68, "density_g_per_cm3": 6.68, "volume_Å3_per_atom": 16.33, "magnetic_order": "none", "dimensions_of_bonding": 3, "is_polar": false, "nearest_neighbours_Å": {"Zn–Zn": 2.49, "Ag–Zn": 2.61, "Mg–Zn": 2.74}, "neighbours": {"Mg": "10 Zn at 2.74 to 3.35 Å, 3 Ag (2 at 2.97 and 1 at 2.98 Å) and 2 Mg at 3.44 Å", "Ag": "7 Zn at 2.61 to 3.01 Å, 3 Mg (2 at 2.97 and 1 at 2.98 Å) and 2 Ag at 2.98 Å", "Zn1": "6 Zn (2 at 2.56, 2 at 2.59 and 2 at 2.83 Å), 1 Ag at 2.61 Å and 4 Mg (1 at 2.74, 1 at 2.87 and 2 at 2.93 Å)", "Zn2": "5 Zn at 2.49 to 2.65 Å, 3 Ag (1 at 2.70, 1 at 2.76 and 1 at 3.01 Å) and 3 Mg (1 at 2.88, 1 at 3.18 and 1 at 3.35 Å)"}, "lowest_mixture_of_other_formulas": [{"formula": "MgAgZn4", "space_group": "F-43m", "share_of_atoms": 0.4, "formation_energy_eV_per_atom": -0.109, "structure_is_from": "Alexandria"}, {"formula": "Mg2AgZn3", "space_group": "R-3m", "share_of_atoms": 0.4, "formation_energy_eV_per_atom": -0.176, "structure_is_from": "Alexandria"}, {"formula": "AgZn2", "space_group": "Fd-3m", "share_of_atoms": 0.2, "formation_energy_eV_per_atom": -0.048, "structure_is_by_analogy": true}], "energy_above_that_mixture_meV_per_atom": 56}, "structure": {"cell": {"a": 5.093, "b": 5.063, "c": 6.354, "beta": 94.61}, "sites": [["Mg", "2e", 0.1159, 0.25, 0.3488], ["Ag", "2e", 0.9012, 0.25, 0.8979], ["Zn", "2e", 0.6203, 0.25, 0.5352], ["Zn", "4f", 0.3651, 0.0046, 0.8124]], "relaxed_in": "r²SCAN", "before_relaxation": {"source": "a calculated one from the Alexandria database", "space_group": "P2_1/m", "cell": {"a": 5.135, "b": 5.139, "c": 6.477, "beta": 95.19}, "sites": [["Mg", "2e", 0.1179, 0.25, 0.3437], ["Ag", "2e", 0.9038, 0.25, 0.9008], ["Zn", "2e", 0.626, 0.25, 0.5359], ["Zn", "4f", 0.3654, 0.005, 0.8121]]}}, "notes_on_the_results": {"notes": ["No lower state came from starting with parallel spins."]}, "run_times": {"relaxation_and_ground_state": ["The learned potential PET-MAD, first guess at the structure, which DFT may not use (10 atoms): 12 s on 4 vCPUs (AMD EPYC).", "r²SCAN single point, 2 runs (10 atoms): 13 s (200 k-points, light settings) and 14 s (60 k-points, spin-polarised) on 4 vCPUs (AMD EPYC).", "r²SCAN single point, 3 runs (10 atoms): from 9 s (200 k-points, spin-polarised, light settings) to 12 s (560 k-points) on 16 vCPUs (AMD EPYC), summing to 31 s.", "r²SCAN relaxation, 2 runs (10 atoms): 14 s (240 k-points, 7 steps) and 22 s (560 k-points, 5 steps) on 16 vCPUs (AMD EPYC).", "r²SCAN single point with band energies (10 atoms, 294 k-points, bands at 380 k-points): 13 s on 16 vCPUs (AMD EPYC).", "Together these used 24 vCPU-minutes."]}}